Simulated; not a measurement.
{"material": "Ni(001) on LaOCl(001) (matlockite structure)", "family": "metal films on oxides and halides", "design": {"metal": "Ni(001)", "substrate": "LaOCl(001)"}, "interface": "Ni(001) on LaOCl(001) (matlockite structure)", "metal_structure": "fcc", "model": "A clean film on a clean face, at 0 K. It is strained to a common cell with at least six of its atoms to a layer, and never to a smaller one or a multiple of that, even where the two lattices match, so it usually meets the face at many different sites. The work of adhesion is the work to part them, or twice the metal's surface energy if that is less. The contact angle follows from it by the Young–Dupré equation.", "method": "r²SCAN+rVV10 with PAW at 450 eV, in the DFT code. The learned potential PET-MAD searched for the face's reconstruction and the film's placing, and DFT relaxed the lowest that it found, with the ceramic's lower half held and the film's outer layers rigid. There is no dipole correction. Each material's crystal and surface energy, and an insulator's band edges, were calculated once beforehand, and aren't among this design's timed runs.", "check_against_measurements": {"summary": "The work of adhesion was compared with published wetting, mostly read at second hand (Harding 1970, Ogino 1973, Li 1992, Gladkikh 2015, and others). Nearly all is of liquid drops, whose works were divided by 0.78, the median ratio of the liquids' measured tensions to the calculated surface energies. On 46 pairs, changes were 0.73 J/m² off, against 0.84 for predicting none, but changes of substrate alone were no better than predicting none, and Fe, Co and Ni on silica came out about 1 J/m² too low. So the least change is supported only for a change of metal. A single contact angle, fitted to all pairs, does better, at 0.60. Pairs that reacted in the laboratory were left out, though some are allowed here, such as Ti on MgO. The angle was not scored, and the height and the barrier are unchecked. Three pairs that were found later, on Y₂O₃ and BaTiO₃, were missed by 0.4 to 0.6 J/m², and leave those figures nearly as they are. Only 16 of the listed crystals were compared, so the rest are unchecked, as are films of Sb, Bi and compounds.", "properties": {"work of adhesion": {"bar": "missed, with an error in a change of 0.73 J/m² where at most 0.45 was allowed, and 73% of signs right where 80% were needed", "least_change_taken_as_resolved": "0.8 J/m²"}}, "failed": {"a work of adhesion's change between two substrates": "an error in a change of 0.68 J/m², against a bar of 0.45 and 0.60 for predicting no change"}}, "known_limit": "The work to part is the strained film's, while the metal's surface energy is the unstrained one. The contact angle, the cap on the work of adhesion and any interface energy therefore mix the two, and may be biased where the strain changes the film's area by over 5%, as it does in this cell. The size of that bias wasn't calculated.", "warnings": ["The pair was screened for reactions by a potential with no spin, which can miss this metal's."], "work_of_adhesion_J_per_m2": 0.79, "work_to_part_J_per_m2": 0.79, "work_to_part_before_sides_relax_J_per_m2": 0.88, "work_to_part_by_PET_MAD_J_per_m2": 0.44, "given_back_as_sides_relax_J_per_m2": {"film": 0.05, "ceramic": 0.05}, "contact_angle_degrees": 137, "metal_surface_energy_J_per_m2": 2.91, "ceramic_surface_energy_mean_of_both_faces_J_per_m2": 0.38, "first_layer_above_highest_ceramic_atom_angstrom": 2.04, "first_layer_to_nearest_ceramic_atom": {"Ni–Cl": {"least_angstrom": 2.22, "mean_angstrom": 2.67, "film_atoms": 13, "film_atoms_near_the_least": 7, "near_means_within_angstrom": 0.35}, "Ni–La": {"least_angstrom": 3.51, "mean_angstrom": 3.74, "film_atoms": 13, "film_atoms_near_the_least": 12, "near_means_within_angstrom": 0.35}, "Ni–O": {"least_angstrom": 4.57, "mean_angstrom": 4.74, "film_atoms": 13, "film_atoms_near_the_least": 12, "near_means_within_angstrom": 0.35}}, "in_the_top_angstrom_of_a_cell_of_the_bare_face": "1 Cl", "area_angstrom2": 84.1, "film_principal_strains": [0.0378, 0.0378], "angle_as_laid_between_film_shortest_in_plane_bond_and_face_shortest_repeat_degrees": 29.7, "k_mesh": [3, 3, 1], "electron_barrier_with_HSE06_edges_eV": 1.77, "ceramic_HSE06_gap_on_its_mesh_eV": 5.64, "barrier_range_over_the_middle_atoms_eV": 0.14, "barrier_definition": "The bulk's HSE06 conduction edge, lined up on the electrostatic potential at the slab's middle atoms, less the slab's r²SCAN+rVV10 Fermi level. The range is the span of those atoms' line-ups. That span is between single sites of a thin, relaxed slab, and isn't the mean's error. In 173 test designs the innermost atoms alone moved the mean by at most about 0.25 eV.", "bulk_HSE06_and_r2SCAN_edges_seconds_on_16_CPUs": 13, "crystals": ["LaOCl is indexed in P4/nmm, with a = 4.102 Å, c = 6.897 Å, as DFT relaxed it. It started from the Crystallography Open Database's entry 2101549, which PET-MAD relaxed first."], "structure_relaxed_by_PET_MAD": {"cell_angstrom": [[4.102, 8.203, 0.0], [-8.203, 4.102, 0.0], [0.0, 0.0, 30.086]], "elements": ["Cl", "Cl", "Cl", "Cl", "Cl", "La", "La", "La", "La", "La", "O", "O", "O", "O", "O", "O", "O", "O", "O", "O", "La", "La", "La", "La", "La", "Cl", "Cl", "Cl", "Cl", "Cl", "Cl", "Cl", "Cl", "Cl", "Cl", "La", "La", "La", "La", "La", "O", "O", "O", "O", "O", "O", "O", "O", "O", "O", "La", "La", "La", "La", "La", "Cl", "Cl", "Cl", "Cl", "Cl", "Ni", "Ni", "Ni", "Ni", "Ni", "Ni", "Ni", "Ni", "Ni", "Ni", "Ni", "Ni", "Ni", "Ni", "Ni", "Ni", "Ni", "Ni", "Ni", "Ni", "Ni", "Ni", "Ni", "Ni", "Ni", "Ni", "Ni", "Ni", "Ni", "Ni", "Ni", "Ni", "Ni", "Ni", "Ni", "Ni", "Ni", "Ni", "Ni", "Ni", "Ni", "Ni", "Ni", "Ni", "Ni", "Ni", "Ni", "Ni", "Ni", "Ni", "Ni", "Ni"], "positions_angstrom": [[-2.052, 4.1, 5.5], [-2.052, 8.202, 5.5], [-6.153, 4.1, 5.5], [2.05, 4.1, 5.5], [2.05, 8.202, 5.5], [-4.103, 6.151, 6.896], [-4.103, 10.253, 6.896], [-0.002, 2.05, 6.896], [-0.002, 6.151, 6.896], [-0.002, 10.253, 6.896], [-4.103, 4.1, 8.108], [-4.103, 8.202, 8.108], [4.1, 8.202, 8.108], [-0.002, 4.1, 8.108], [-0.002, 8.202, 8.108], [-2.052, 6.151, 8.108], [-2.052, 10.253, 8.108], [-6.154, 6.151, 8.108], [2.049, 6.151, 8.108], [-2.052, 2.05, 8.108], [-2.052, 4.1, 9.319], [-2.052, 8.202, 9.319], [-6.154, 4.1, 9.319], [2.049, 4.1, 9.319], [2.049, 8.202, 9.319], [-4.102, 6.152, 10.651], [-4.102, 10.254, 10.651], [0.0, 2.051, 10.651], [0.0, 6.152, 10.651], [-4.102, 2.051, 10.651], [-2.059, 4.09, 12.501], [-2.042, 8.204, 12.504], [-6.157, 4.106, 12.51], [2.064, 4.108, 12.503], [2.059, 8.202, 12.516], [-4.1, 6.152, 13.833], [-4.089, 10.263, 13.846], [-0.003, 2.046, 13.838], [0.016, 6.151, 13.833], [0.008, 10.242, 13.842], [-4.096, 4.087, 15.064], [-4.095, 8.216, 15.058], [4.107, 8.214, 15.119], [0.01, 4.096, 15.014], [0.022, 8.193, 15.098], [-2.037, 6.15, 15.035], [-2.035, 10.252, 15.056], [-6.158, 6.152, 15.072], [2.075, 6.161, 15.103], [-2.048, 2.037, 15.108], [-2.053, 4.109, 16.269], [-2.041, 8.186, 16.273], [-6.138, 4.112, 16.287], [2.065, 4.106, 16.272], [2.059, 8.198, 16.32], [-4.083, 6.163, 17.441], [-3.946, 10.308, 17.621], [-0.071, 2.212, 17.667], [-0.003, 6.039, 17.551], [-0.074, 10.15, 17.654], [-1.176, 16.645, 19.679], [-4.306, 11.907, 19.599], [-6.5, 10.671, 19.636], [-3.279, 15.391, 19.608], [-5.546, 14.119, 19.562], [-7.748, 12.869, 19.562], [-9.99, 11.631, 19.674], [-4.659, 17.605, 19.607], [-6.794, 16.351, 19.675], [-9.032, 15.148, 19.605], [-3.029, 9.655, 19.593], [-8.07, 18.553, 19.624], [-2.08, 13.152, 19.677], [-3.51, 7.978, 21.242], [-2.554, 11.43, 21.221], [-4.78, 10.193, 21.235], [-1.614, 14.915, 21.244], [-3.833, 13.633, 21.224], [-6.034, 12.41, 21.205], [-8.231, 11.164, 21.222], [-2.897, 17.118, 21.225], [-5.068, 15.871, 21.216], [-7.264, 14.592, 21.214], [-9.508, 13.36, 21.213], [-6.343, 18.078, 21.245], [-8.55, 16.807, 21.244], [-1.139, 16.654, 22.853], [-4.294, 11.921, 22.853], [-6.502, 10.659, 22.853], [-3.347, 15.392, 22.853], [-5.556, 14.13, 22.853], [-7.764, 12.868, 22.853], [-9.973, 11.606, 22.853], [-4.609, 17.6, 22.853], [-6.818, 16.338, 22.853], [-9.026, 15.076, 22.853], [-3.032, 9.713, 22.853], [-8.08, 18.547, 22.853], [-2.085, 13.183, 22.853], [-3.505, 7.978, 24.586], [-2.559, 11.448, 24.586], [-4.767, 10.186, 24.586], [-1.612, 14.919, 24.586], [-3.821, 13.657, 24.586], [-6.029, 12.395, 24.586], [-8.238, 11.133, 24.586], [-2.874, 17.127, 24.586], [-5.083, 15.865, 24.586], [-7.291, 14.603, 24.586], [-9.5, 13.341, 24.586], [-6.345, 18.074, 24.586], [-8.553, 16.812, 24.586]]}, "structure_relaxed_by_DFT": {"cell_angstrom": [[4.102, 8.203, 0.0], [-8.203, 4.102, 0.0], [0.0, 0.0, 30.086]], "elements": ["Cl", "Cl", "Cl", "Cl", "Cl", "La", "La", "La", "La", "La", "O", "O", "O", "O", "O", "O", "O", "O", "O", "O", "La", "La", "La", "La", "La", "Cl", "Cl", "Cl", "Cl", "Cl", "Cl", "Cl", "Cl", "Cl", "Cl", "La", "La", "La", "La", "La", "O", "O", "O", "O", "O", "O", "O", "O", "O", "O", "La", "La", "La", "La", "La", "Cl", "Cl", "Cl", "Cl", "Cl", "Ni", "Ni", "Ni", "Ni", "Ni", "Ni", "Ni", "Ni", "Ni", "Ni", "Ni", "Ni", "Ni", "Ni", "Ni", "Ni", "Ni", "Ni", "Ni", "Ni", "Ni", "Ni", "Ni", "Ni", "Ni", "Ni", "Ni", "Ni", "Ni", "Ni", "Ni", "Ni", "Ni", "Ni", "Ni", "Ni", "Ni", "Ni", "Ni", "Ni", "Ni", "Ni", "Ni", "Ni", "Ni", "Ni", "Ni", "Ni", "Ni", "Ni", "Ni", "Ni"], "positions_angstrom": [[-2.052, 4.1, 5.5], [-2.052, 8.202, 5.5], [-6.153, 4.1, 5.5], [2.05, 4.1, 5.5], [2.05, 8.202, 5.5], [-4.103, 6.151, 6.896], [-4.103, 10.253, 6.896], [-0.002, 2.05, 6.896], [-0.002, 6.151, 6.896], [-0.002, 10.253, 6.896], [-4.103, 4.1, 8.108], [-4.103, 8.202, 8.108], [4.1, 8.202, 8.108], [-0.002, 4.1, 8.108], [-0.002, 8.202, 8.108], [-2.052, 6.151, 8.108], [-2.052, 10.253, 8.108], [-6.154, 6.151, 8.108], [2.049, 6.151, 8.108], [-2.052, 2.05, 8.108], [-2.052, 4.1, 9.319], [-2.052, 8.202, 9.319], [-6.154, 4.1, 9.319], [2.049, 4.1, 9.319], [2.049, 8.202, 9.319], [-4.102, 6.152, 10.651], [-4.102, 10.254, 10.651], [0.0, 2.051, 10.651], [0.0, 6.152, 10.651], [-4.102, 2.051, 10.651], [-2.057, 4.099, 12.475], [-2.044, 8.209, 12.477], [-6.149, 4.111, 12.485], [2.064, 4.105, 12.477], [2.06, 8.206, 12.486], [-4.098, 6.159, 13.812], [-4.087, 10.266, 13.81], [0.006, 2.055, 13.806], [0.014, 6.158, 13.796], [0.008, 10.256, 13.808], [-4.097, 4.095, 15.032], [-4.095, 8.224, 15.015], [4.111, 8.217, 15.058], [0.009, 4.105, 14.979], [0.016, 8.204, 15.038], [-2.035, 6.158, 14.996], [-2.037, 10.262, 15.021], [-6.158, 6.16, 15.048], [2.071, 6.164, 15.045], [-2.045, 2.052, 15.046], [-2.042, 4.117, 16.234], [-2.042, 8.203, 16.237], [-6.136, 4.11, 16.257], [2.059, 4.111, 16.24], [2.06, 8.207, 16.25], [-4.077, 6.174, 17.373], [-3.99, 10.308, 17.554], [-0.065, 2.169, 17.572], [0.024, 6.086, 17.489], [-0.042, 10.172, 17.558], [-1.171, 16.64, 19.676], [-4.307, 11.918, 19.607], [-6.499, 10.671, 19.627], [-3.272, 15.397, 19.553], [-5.566, 14.115, 19.571], [-7.749, 12.853, 19.576], [-9.99, 11.623, 19.679], [-4.677, 17.586, 19.554], [-6.802, 16.346, 19.681], [-9.042, 15.153, 19.556], [-3.017, 9.642, 19.567], [-8.071, 18.546, 19.592], [-2.08, 13.154, 19.688], [-3.513, 7.974, 21.245], [-2.547, 11.424, 21.217], [-4.785, 10.179, 21.23], [-1.617, 14.91, 21.241], [-3.827, 13.635, 21.218], [-6.036, 12.401, 21.218], [-8.242, 11.153, 21.217], [-2.902, 17.107, 21.212], [-5.064, 15.876, 21.209], [-7.265, 14.598, 21.215], [-9.514, 13.361, 21.209], [-6.343, 18.076, 21.244], [-8.545, 16.8, 21.244], [-1.14, 16.651, 22.902], [-4.295, 11.918, 22.902], [-6.504, 10.656, 22.902], [-3.349, 15.389, 22.902], [-5.557, 14.127, 22.902], [-7.766, 12.865, 22.902], [-9.974, 11.603, 22.902], [-4.611, 17.597, 22.902], [-6.819, 16.335, 22.902], [-9.028, 15.073, 22.902], [-3.033, 9.71, 22.902], [-8.081, 18.544, 22.902], [-2.087, 13.18, 22.902], [-3.506, 7.974, 24.635], [-2.56, 11.445, 24.635], [-4.768, 10.183, 24.635], [-1.613, 14.915, 24.635], [-3.822, 13.653, 24.635], [-6.03, 12.391, 24.635], [-8.239, 11.129, 24.635], [-2.875, 17.124, 24.635], [-5.084, 15.862, 24.635], [-7.292, 14.6, 24.635], [-9.501, 13.338, 24.635], [-6.346, 18.07, 24.635], [-8.554, 16.808, 24.635]]}, "run_times": ["search of a film's placings with PET-MAD (112 atoms): 157 s on 16 vCPUs (AMD EPYC).", "r²SCAN+rVV10 relaxation of a slab (112 atoms): 3,324 s on 60 vCPUs (Intel Xeon).", "r²SCAN+rVV10 relaxation of a slab, 4 runs (52 to 60 atoms): 36 to 2,120 s each on 16 vCPUs (AMD EPYC, Intel Xeon).", "r²SCAN+rVV10 levels of a slab (112 atoms): 335 s on 60 vCPUs (AMD EPYC)."]}